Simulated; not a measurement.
{"formula": "Cr4RhPd", "space_group": "F-43m", "property": "orbital make-up of the electronic states", "method": {"name": "r²SCAN, with Löwdin's projections of the states", "program": "our DFT code", "known_error": "In our tests on 61 crystals, our DFT code and VASP agreed within 0.05 eV on a centre and 1 point on a share nine times in ten, but another choice of orbitals often changes a share by 10 to 60% of itself, and typically moves a centre by 0.1 eV, or by 0.3 for an early metal's d and 0.7 for a metal's p."}, "notes": ["Our DFT code projects the states on free atoms' orbitals, made orthogonal by Löwdin's method, and our own script averages over energy, so counts and shares are approximate.", "A shell's centre is the mean energy of the middle 80% of its filled states, over all its element's atoms, and its marks are the means around their 10% and 90% points. Its count includes its share of the bonds, so a formally empty shell has one too.", "Energies are from the Fermi level, and states are counted down to −12 eV, or −17 for Cr 3d. A shell may have gaps between its marks, so its centre is a mean and needn't be a level. Weight in a distant band can pull a mark far out, and the centre too.", "Densities of states are of both spins, and are converged to about 5%, except beside narrow peaks and in dips. Those at the Fermi level are averaged over about 0.1 eV, so beside a steep edge they take in its tail.", "The rest of the states lies in shells that aren't named, such as most elements' outer s, or in no orbital, as between the atoms. Most metals' empty p shells aren't projected on, so their neighbours' counts and shares take in part of that weight.", "The remaining notes are on the crystal's structure and ground state.", "r²SCAN can give a metal moments that are too large, or that the real one lacks, and can choose the wrong order."], "caution": "The crystal's structure or ground state is in some doubt; see the notes after the results.", "values": {"filled_shells": {"Cr 3d": {"electrons_per_atom": 5.0, "centre_eV": -2.35, "lower_mark_eV": -4.3, "upper_mark_eV": -0.6}, "Rh 4d": {"electrons_per_atom": 8.3, "centre_eV": -2.53, "lower_mark_eV": -4.4, "upper_mark_eV": -0.8}, "Pd 4d": {"electrons_per_atom": 9.2, "centre_eV": -3.31, "lower_mark_eV": -4.7, "upper_mark_eV": -1.3}}, "states_at_the_fermi_level_per_eV_per_atom": 0.81, "mean_states_per_eV_per_atom_in_ranges_from_the_fermi_level": {"−1.5 to 0 eV": 1.07, "−0.3 to 0 eV": 1.01, "0 to 0.3 eV": 0.8, "0 to 1.5 eV": 0.81}, "shares_at_the_fermi_level_percent": {"Cr 3d": 63, "Rh 4d": 19, "Pd 4d": 9, "the rest": 8}, "states_at_the_fermi_level_per_eV_per_atom_of_its_element": {"Cr 3d": 0.77, "Rh 4d": 0.94, "Pd 4d": 0.45}}, "structure": {"cell": {"a": 6.889}, "sites": [["Cr", "16e", 0.6246, 0.6246, 0.6246], ["Rh", "4a", 0, 0, 0], ["Pd", "4c", 0.25, 0.25, 0.25]], "relaxed_in": "r²SCAN", "starting_structure": "a calculated one from the Alexandria database"}, "ground_state": {"method": "r²SCAN", "program": "our DFT code", "energy_above_hull_meV_per_atom": 327, "magnetic_order": "antiferromagnetic"}, "notes_on_the_results": {"notes": ["Within 1.5 eV of the Fermi level the density of states, per eV and atom and averaged over about 0.1 eV, is highest (1.56) at −1.35 eV. Within 1.5 eV of the Fermi level it is lowest (0.64) at −0.70 eV.", "The remaining notes are on the crystal's structure and ground state.", "In its magnetic order, a distortion strains the crystal by up to 2.0% and shifts atoms by up to 0.05 Å, which is averaged out in the structure that is given."]}, "run_times": {"this_property": ["Our DFT code, r²SCAN single point with density of states (12 atoms, 320 k-points, 1,960-point k-mesh for the density of states, spin-polarised): 1.8 min on 16 vCPUs (Intel Xeon)."]}}